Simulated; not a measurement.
{"formula": "Rb2Tl2GeO4", "space_group": "P2_1/m", "property": "refractive index and optical absorption", "method": {"name": "r²SCAN+rVV10 by independent particles, moved to HSE06's gap, without excitons, local fields, phonons or spin–orbit coupling", "program": "dft", "known_error": "In our tests on 54 crystals with direct gaps over 1.2 eV, it missed the refractive index measured below the gap by 3% on average, while Abbe numbers were about a quarter too high, and absorption near the edge was often only half the measured."}, "notes": ["Local fields would lower the index and the absorption most for light polarised perpendicular to its layers. In our tests on four layered semiconductors, that index less the one within the layers was 0.2 to 0.6 too high, so a large birefringence may be half the real one, and a small one many times too small or of the wrong sign. If p, d or f levels of Tl form a band edge, spin–orbit coupling mixes them, which can brighten a weak or forbidden transition, though not one that parity forbids, and can shrink the spread between polarisations.", "The onsets share the error of HSE06's gap. In our tests on 150 semiconductors to which it gave 1 to 4 eV, HSE06 missed the measured gap by 0.3 eV on average, and was up to about 1 eV too narrow in ionic ones.", "Coordinates of k are in the reciprocal axes of the conventional cell.", "The remaining notes are on the crystal's structure and ground state.", "The gap in r²SCAN+rVV10 is typically 20 to 30% too narrow, by our tests."], "caution": "Some of these results are doubtful; see the notes after them.", "structure": {"cell": {"a": 5.704, "b": 5.862, "c": 10.97, "beta": 98.52}, "sites": [["Rb", "2e", 0.1965, 0.25, 0.2967], ["Rb", "2e", 0.7655, 0.25, 0.492], ["Tl", "2e", 0.5856, 0.25, 0.089], ["Tl", "2e", 0.9823, 0.25, 0.8973], ["Ge", "2e", 0.3468, 0.25, 0.7027], ["O", "2e", 0.2728, 0.25, 0.5431], ["O", "2e", 0.6578, 0.25, 0.7392], ["O", "4f", 0.2097, 0.0143, 0.7684]], "relaxed_in": "r²SCAN+rVV10", "starting_structure": "a calculated one from the Open Quantum Materials Database"}, "values": {"refractive_index_at_long_wavelengths": 2.16, "electronic_permittivity": 4.67, "refractive_index_at_589_nm": 2.35, "refractive_index_at_589_nm_by_polarisation": {"at 24° from c": 2.28, "along b": 2.3, "at 16° from a": 2.45}, "birefringence_at_long_wavelengths": 0.103, "birefringence_at_589_nm": 0.17, "abbe_number": null, "onset_of_direct_absorption_at_1_per_μm_eV": 2.74, "onset_above_band_gap_eV": 0.29, "onset_of_direct_absorption_at_10_per_μm_eV": 3.07, "direct_absorption_at_589_nm_per_μm": 0, "efficiency_of_an_ideal_solar_cell_0.5_μm_thick_by_direct_absorption_percent": 8.1}, "ground_state": {"method": "r²SCAN+rVV10", "program": "dft", "energy_above_hull_meV_per_atom": 0, "magnetic_order": "none"}, "notes_on_the_results": {"notes": ["Every transition is moved up by 0.34 eV, which makes the least direct gap 2.47 eV, as in HSE06. The band gap in HSE06 is 2.44 eV, and without phonons nothing is absorbed between the two.", "The transition across r²SCAN+rVV10's least direct gap, at a point near k = (0, 0.08, 0), is weak: its Kane energy 2|p|²/m is 0.01 eV, as a mean over polarisations. The first transition at that point whose mean Kane energy is 1 eV or more lies 0.58 eV higher.", "Some polarisation reaches 1 per μm at 2.59 eV, and at 3.03 eV all of them do, a spread of 0.43 eV. The first polarisation lies along b and the last nearly perpendicular to the ab plane, 90° apart.", "Up to 9 eV, the mean ε₂, smoothed by 0.1 eV, has peaks of 5.5 at 3.4 eV, 6.2 at 4.6 eV and 2.5 at 8.1 eV.", "The mean index rises by 0.2139 from 656 to 486 nm, for an Abbe number of 6.3, which doesn't count, since the crystal absorbs at or near those wavelengths.", "Sunlight (AM1.5G) offers 6.9 mA/cm² above the band gap of 2.44 eV, of which a film 500 nm thick on a mirror, with no reflection at its front, absorbs 4.1. With only the radiative loss of a perfect absorber with that gap, a film's efficiency would be 8.1%.", "Spin–orbit coupling, which is left out, narrows the least direct gap by 0.06 eV, and may move the onsets by as much.", "The remaining notes are on the crystal's structure and ground state.", "The crystal's relaxation began in space group P-1 with 18 atoms in the primitive cell, and ended within 0.03 Å of the higher symmetry of space group P2_1/m."]}, "run_times": {"this_property": ["HSE06 single point with band energies (18 atoms, 32 k-points, bands at 6 k-points): 39 s on 16 vCPUs (Intel Xeon).", "r²SCAN+rVV10 single point with independent-particle optics (18 atoms, 50 k-points, 152 bands, k·p interpolation between the k-points): 45 s on 16 vCPUs (Intel Xeon).", "r²SCAN+rVV10 single point with independent-particle optics (18 atoms, 50 k-points, 1 k-point for the optics, 29 empty bands): 19 s on 16 vCPUs (Intel Xeon).", "Together these used 27 vCPU-minutes."]}}